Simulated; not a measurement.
{"formula": "C11H10CdN2O5", "space_group": "P-1", "property": "Bader charges", "method": {"name": "r²SCAN+rVV10, with Bader's analysis of the density", "program": "our DFT code", "known_error": "In our tests on over 100 crystals, our DFT code's and VASP's mean charges of an element differed by 0.01 e in the median, and by about 0.3 e at most, in perchlorates, where our DFT code's match a calculation with all the electrons."}, "notes": ["Sites are numbered by element in the order of the structure's list, and are given only where an element's atoms differ by 0.05 e or more.", "A Bader charge is not an oxidation state: in a salt it's usually smaller, and in an alloy it also counts how the atoms share the space.", "Our own script averages the atoms' charges, and gives any maximum of the density on a bond between two like atoms of a non-metal or metalloid to those atoms.", "The remaining notes are on the crystal's structure and ground state.", "The gap in r²SCAN+rVV10 is typically 20 to 30% too narrow, by our tests."], "values": {"mean_charges_e": {"N": -1.34, "H": 0.25, "Cd": 1.37, "C": 0.47, "O": -1.26}, "charges_of_unlike_sites_e": {"N1": -1.37, "N2": -1.32, "H1": 0.12, "H2": 0.07, "H3": 0.12, "H4": 0.12, "H5": 0.07, "H6": 0.08, "H7": 0.54, "H8": 0.63, "H9": 0.62, "H10": 0.07, "C1": 1.09, "C2": 0.37, "C3": 0.44, "C4": -0.03, "C5": -0.03, "C6": -0.03, "C7": -0.01, "C8": -0.01, "C9": -0.01, "C10": 1.69, "C11": 1.69}, "mean_basin_volumes_Å3": {"N": 13.9, "H": 4.8, "Cd": 15.2, "C": 9.2, "O": 16.3}}, "structure": {"cell": {"a": 8.026, "b": 8.144, "c": 10.204, "alpha": 65.09, "beta": 68.54, "gamma": 78.32}, "sites": [["N", "2i", 0.1017, 0.0602, 0.1484], ["N", "2i", 0.1555, 0.0479, 0.6873], ["H", "2i", 0.0402, 0.1055, 0.8879], ["H", "2i", 0.0285, 0.4872, 0.1871], ["H", "2i", 0.1581, 0.1908, 0.2705], ["H", "2i", 0.1692, 0.9384, 0.5253], ["H", "2i", 0.1714, 0.5513, 0.909], ["H", "2i", 0.1663, 0.5837, 0.3192], ["H", "2i", 0.2106, 0.0933, 0.0507], ["H", "2i", 0.2865, 0.5549, 0.4932], ["H", "2i", 0.2965, 0.5005, 0.6516], ["H", "2i", 0.4267, 0.166, 0.1023], ["Cd", "2i", 0.412, 0.1809, 0.5934], ["C", "2i", 0.0341, 0.0384, 0.819], ["C", "2i", 0.0657, 0.1156, 0.2662], ["C", "2i", 0.095, 0.9515, 0.6325], ["C", "2i", 0.1509, 0.5585, 0.1232], ["C", "2i", 0.2288, 0.5963, 0.9684], ["C", "2i", 0.2287, 0.6131, 0.1985], ["C", "2i", 0.3812, 0.6971, 0.8867], ["C", "2i", 0.3845, 0.7088, 0.1187], ["C", "2i", 0.4572, 0.7535, 0.9623], ["C", "2i", 0.4618, 0.7469, 0.7194], ["C", "2i", 0.4713, 0.7643, 0.1995], ["O", "2i", 0.2514, 0.4585, 0.595], ["O", "2i", 0.3753, 0.1742, 0.8666], ["O", "2i", 0.3843, 0.7465, 0.3369], ["O", "2i", 0.4314, 0.6543, 0.6583], ["O", "2i", 0.4407, 0.1182, 0.3589]], "relaxed_in": "r²SCAN+rVV10", "starting_structure": "a measured one from the Crystallography Open Database"}, "ground_state": {"method": "r²SCAN+rVV10", "program": "our DFT code", "energy_above_hull_meV_per_atom": 155, "magnetic_order": "none"}, "notes_on_the_results": {"notes": ["The basins leave out 3% of the cell, where the density is under 0.001 electrons per bohr³.", "The remaining notes are on the crystal's structure and ground state.", "Its volume ends 6% smaller than in the measured structure from which it began. The calculation leaves out thermal and zero-point expansion."]}, "run_times": {"this_property": ["Our DFT code, r²SCAN+rVV10 single point with Bader charges (58 atoms, 80 k-points): 68 s on 16 vCPUs (AMD EPYC)."]}}